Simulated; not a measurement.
{"film": "amorphous InGaZnO₄", "defect": "an oxygen vacancy", "method": "Plane-wave PAW DFT in VASP 6.6.1, with the potentials In_d, Ga_d_GW, Zn, O and H, at 450 eV, in a periodic amorphous cell of about 72 metal atoms, made self-consistent at the one k-point (¼, ¼, ¼). Each run begins with a rough one in PBEsol, which in a charged cell gives a BRMIX warning, as it starts from neutral atoms. Every run is a single point at a structure that r²SCAN relaxed in our DFT code, in a cell that a learned potential had quenched. A defect's structure is a minimum from a search about one site. It needn't be the lowest there, nor its charge the stable one. The cell has one defect for about 100 O, and a uniform background cancels any charge. Its O are matched to the perfect film's by the least movement, which also names any vacant site, and a distance from the defect is from the nearest of that site and its H. r²SCAN and LAK are meta-GGAs, and HSE06 is a screened hybrid. A quadrupole coupling, as NMR sees it, is C_Q = eQV_zz/h, where V_zz is the largest principal value in size of the electric field gradient at the nucleus, with the atoms at rest and no spin. η is that tensor's asymmetry, from 0 to 1, and near 1 the sign of C_Q means little. Q is 2.85783 for ²H, −25.58 for ¹⁷O, 772 for ¹¹⁵In, 107 for ⁷¹Ga and 122 for ⁶⁷Zn, in mb (Pyykkö, Mol. Phys. 116, 1328, 2018), the last good to 8%. The cores are frozen, so their polarisation is left out. The atoms described are any H, any hydroxyl's O, the nearest metal to any H on metal and, where electrons are trapped, the nearby metal or pair of metals whose spheres gain most s electrons in r²SCAN. Beside an H, those must also match the metals that hold the electrons in our DFT code. If that leaves no O or no metal, the most changed one is added, which is that within 4 Å whose 1s level the defect moves most, up or down. In, Ga and Zn count as bonded to O within 2.65, 2.35 and 2.5 Å, and to H within 2.45, 2.2 and 2.25, and H to O within 1.3.", "film's_making": "The film is modelled by 8 cubic, periodic and stoichiometric cells of 168 atoms, with no surface and no hydrogen of their own. A learned potential cooled each from a melt, at 10 K/ps from 1,900 to 700 K, at no pressure. r²SCAN relaxed the cells to zero pressure, though a cube keeps a shear stress of about 1 GPa, and aged them: it put a vacancy (neutral, and +2) or a proton at each O, or a hydride beside each metal atom, relaxed, undid that and relaxed again, and kept any form that was over 0.04 eV lower with no O–O or metal–metal bond. A wider search can still find lower ones. A sputtered or ALD film isn't made so, and its structure may differ.", "known_errors": "Against PySCF's r²SCAN with all electrons in 11 small molecules, the gradients at In, Ga and Zn were on average 10 to 12% too small with the usual potentials, and 2 to 4% with semicore ones, which free the next s and p shells. With either they were about 4% too small at O, and 3% too large at H. In four cells of amorphous InGaZnO₄, semicore potentials raised In's by 10%, Ga's by 9% and Zn's by 4%. No value here is corrected for that. In five defects' cells with the usual potentials, a cutoff of 600 eV or four k-points moved an element's in r²SCAN by under 1% on average. No larger cell was tried, and no second code has repeated a film.", "lab_check": "Against seven measured couplings of Zn, Ga and O in crystalline oxides and hydroxides, r²SCAN's median miss was 20%, which misses our bar of 15%, LAK's 20% and HSE06's 18%. r²SCAN's were 20 to 26% too small at three Ga, 43% at the one Zn, and up to 17% too large at three O. With semicore potentials, which we tried afterwards, its median miss was 18%. We found none at In or H, or in a film.", "series": "Quadrupole couplings: oxygen vacancies in amorphous InGaZnO₄", "cell": {"name": "cell 7, site 145", "atoms_with_no_defect": "In24 Ga24 Zn24 O96", "side_Å": 12.85, "film's_density_g/cm³": 5.84}, "charge": "0", "metals_about_the_vacant_site_in_the_perfect_film": "In2Ga2", "atoms_within_4_Å_of_the_defect_or_described_below,_by_their_numbers_in_this_cell,_xyz_in_Å": "the vacant site: 0.00 0.00 0.00; In 10: 0.12 -1.34 0.83; Ga 45: -0.34 -0.88 -1.71; Ga 35: 1.57 1.10 1.38; In 21: -2.58 0.22 0.11; O 113: -1.78 -0.74 1.79; O 108: -0.02 0.72 -2.66; O 98: -0.03 1.92 2.03; O 102: -0.85 -2.53 -0.87; O 86: 1.04 -0.35 2.70; O 138: 2.88 -0.09 0.45; Zn 58: 1.10 2.01 -1.82; O 153: -2.23 -0.40 -1.86; O 156: 1.88 2.27 -0.12; O 101: -2.10 2.27 -0.06; O 75: 1.31 -1.57 -2.49; Zn 67: 2.72 -1.48 -1.11; Zn 55: -0.75 0.58 3.33; O 145: 1.19 -2.87 1.71; Zn 52: -0.89 3.41 1.01", "about_this_form": ["In r²SCAN this form's highest filled level lies 0.3 to 0.7 eV under the conduction edge. ", "The perfect film here is a lower form of the cell, to which the search for this defect led."], "nuclei": [{"nucleus": "¹⁷O of atom 102", "is": "the most changed O within 4 Å", "neighbours_(and_how_many_O_each_metal_has)": "Ga at 1.83 Å (4 O), Ga at 1.92 Å (4 O), In at 2.28 Å (4 O)", "from_the_defect_Å": 2.8, "in_the_perfect_film": "Ga at 1.84 Å (4 O), Ga at 1.95 Å (5 O), In at 2.12 Å (6 O)", "moved_from_there_Å": 0.11, "in_the_perfect_film_in_r²SCAN": {"C_Q_MHz": 5.12, "η": 0.59}, "C_Q_MHz": {"r²SCAN": 4.64, "LAK": 4.29, "HSE06": 4.79}, "η": {"r²SCAN": 0.58, "LAK": 0.55, "HSE06": 0.58}}, {"nucleus": "¹¹⁵In of atom 10", "is": "a metal with a share of the trapped electrons", "neighbours": "O at 2.06, 2.22, 2.28 and 2.31 Å; nearest metal Ga at 2.62 Å", "from_the_defect_Å": 1.58, "in_the_perfect_film": "O at 2.05, 2.12, 2.13, 2.16, 2.29 and 2.40 Å; nearest metal Ga at 3.00 Å", "moved_from_there_Å": 0.65, "s_electrons_gained_in_r²SCAN": 0.17, "in_the_perfect_film_in_r²SCAN": {"C_Q_MHz": -216, "η": 0.56}, "C_Q_MHz": {"r²SCAN": -341, "LAK": -353, "HSE06": -365}, "η": {"r²SCAN": 0.25, "LAK": 0.23, "HSE06": 0.24}}, {"nucleus": "⁷¹Ga of atom 45", "is": "a metal with a share of the trapped electrons", "neighbours": "O at 1.89, 1.92, 1.95 and 1.96 Å; nearest metal In at 2.62 Å", "from_the_defect_Å": 1.95, "in_the_perfect_film": "O at 1.89, 1.90, 1.92, 1.95 and 1.96 Å; nearest metal Zn at 2.97 Å", "moved_from_there_Å": 0.1, "s_electrons_gained_in_r²SCAN": 0.05, "in_the_perfect_film_in_r²SCAN": {"C_Q_MHz": 18.7, "η": 0.43}, "C_Q_MHz": {"r²SCAN": 31.4, "LAK": 29.8, "HSE06": 32.0}, "η": {"r²SCAN": 0.53, "LAK": 0.57, "HSE06": 0.56}}], "other_atoms_within_4_Å": {"columns": "the atom (and its neighbours), its distance from the defect in Å, C_Q in MHz in the perfect film in r²SCAN, the same here in r²SCAN, LAK and HSE06, and η here in r²SCAN", "rows": ["Ga 35 (5 O, was 6 O) 2.36 -10.3 14.1 14.2 14.7 0.62", "In 21 (4 O, was 5 O) 2.59 91 134 132 143 0.84", "O 113 (In2GaZn) 2.63 -3.42 -3.56 -3.28 -3.74 0.95", "O 108 (InGaZn2) 2.76 -1.71 -1.68 -1.69 -1.72 0.34", "O 98 (InGaZn2) 2.79 1.94 -2.27 -2.22 -2.29 0.73", "O 86 (InGa2Zn) 2.92 -2.93 -3.55 -3.42 -3.66 0.61", "O 138 (InGaZn2) 2.92 -1.04 -1.60 -1.54 -1.64 0.63", "Zn 58 (4 O) 2.93 33.1 29.9 30.6 30.7 0.55", "O 153 (In2Ga) 2.93 4.11 4.18 3.97 4.30 0.50", "O 156 (In2GaZn) 2.95 -1.34 1.89 1.78 1.91 0.56", "O 101 (InGaZn) 3.09 3.73 4.11 3.82 4.31 0.65", "O 75 (InGaZn2) 3.22 2.70 2.34 2.25 2.42 0.69", "Zn 67 (4 O) 3.29 -15.7 -16.6 -16.8 -17.2 0.18", "Zn 55 (6 O) 3.46 -12.3 -12.5 -12.8 -12.8 0.70", "O 145 (In2GaZn) 3.54 -2.62 -1.84 -1.74 -1.88 0.70", "Zn 52 (5 O) 3.67 22.1 20.4 20.9 20.5 0.29"]}, "run_times": ["r²SCAN ground state, with core levels and field gradients, in VASP, 2 runs (167 to 168 atoms): 569 to 652 s each on 16 vCPUs (AMD EPYC, Intel Xeon).", "LAK ground state, with core levels and field gradients, in VASP (167 atoms): 970 s on 16 vCPUs (Intel Xeon).", "HSE06 ground state, with core levels and field gradients, in VASP (167 atoms): 2,848 s on 16 vCPUs (Intel Xeon)."]}